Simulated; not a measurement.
{"formula": "K2Sb2Se3S", "space_group": "P1", "property": "relaxed structure and formation energy", "method": {"name": "r²SCAN+rVV10", "program": "dft"}, "notes": ["A learned potential took the relaxation's first steps, and DFT finished it. No distortion of lower symmetry was looked for, except any that an order of spins or orbitals brings, so the crystal may be unstable against one.", "The values with spin–orbit coupling rest on a further run, with no atom moved. All the others leave it out.", "The hull is built from a list of measured and predicted phases of these elements, in the same method. Most of those were relaxed by a learned potential and then loosely by DFT, which in a few left the potential's cell as it was.", "A label such as K1 counts that element's sites, in the structure's order.", "The formation energy is relative to bcc K, rhombohedral Sb, trigonal Se and orthorhombic S₈.", "Our list of phases has no other structure of this formula, so none was compared.", "The gap in r²SCAN+rVV10 is typically 20 to 30% too narrow, by our tests."], "values": {"formation_energy_eV_per_atom": -0.822, "energy_above_hull_meV_per_atom": 6, "cohesive_energy_eV_per_atom": 3.15, "band_gap_eV": 1.42, "gap_is_direct": false, "least_direct_gap_eV": 1.52, "density_g_per_cm3": 3.91, "volume_Å3_per_atom": 31.36, "magnetic_order": "none", "formation_energy_with_spin_orbit_eV_per_atom": -0.817, "band_gap_with_spin_orbit_eV": 1.37, "least_direct_gap_with_spin_orbit_eV": 1.44, "dimensions_of_bonding": 3, "is_polar": true, "nearest_neighbours_Å": {"Sb–S": 2.44, "Sb–Se": 2.58, "K–Se": 3.22, "K–S": 3.23}, "neighbours": {"K1": "5 Se at 3.22 to 3.43 Å and 1 S at 3.25 Å [KSe₅S octahedron, angles 71 to 105°]", "K2": "2 S at 3.23 and 3.24 Å and 4 Se at 3.26 to 3.30 Å [KS₂Se₄ octahedron, angles 72 to 103°]", "Sb1": "3 Se (2 at 2.58 and 1 at 2.89 Å) and 1 S at 2.80 Å [SbSe₃S, all to one side, with angles of 85 to 174°]", "Sb2": "1 S at 2.44 Å and 3 Se (1 at 2.59, 1 at 2.87 and 1 at 2.90 Å) [SbSSe₃, with angles of 87 to 176°]", "Se1 and Se2": "2 Sb at 2.58 to 2.89 Å (92 to 93° apart) and 3 K at 3.22 to 3.43 Å", "Se3": "2 Sb at 2.58 and 2.90 Å (93° apart) and 3 K (1 at 3.25 and 2 at 3.27 Å)", "S": "2 Sb at 2.44 and 2.80 Å (96° apart) and 3 K (1 at 3.23, 1 at 3.24 and 1 at 3.25 Å)"}, "shortest_distances_of_other_pairs_Å": {"Sb–Sb": 3.91}, "lowest_mixture_of_other_formulas": [{"formula": "KSbSe2", "space_group": "P-1", "share_of_atoms": 0.75, "formation_energy_eV_per_atom": -0.814, "structure_is_from": "the Materials Project"}, {"formula": "KSbS2", "space_group": "C2/c", "share_of_atoms": 0.25, "formation_energy_eV_per_atom": -0.869, "structure_is_from": "the Materials Project"}], "energy_above_that_mixture_meV_per_atom": 6}, "structure": {"cell": {"a": 6.388, "b": 6.49, "c": 7.116, "alpha": 112.49, "beta": 110.37, "gamma": 91.81}, "sites": [["K", "1a", 0, 0, 0], ["K", "1a", 0.2932, 0.7183, 0.5099], ["Sb", "1a", 0.5618, 0.4598, 0.0246], ["Sb", "1a", 0.7442, 0.2726, 0.511], ["Se", "1a", 0.3568, 0.238, 0.5483], ["Se", "1a", 0.5165, 0.0701, 0.0382], ["Se", "1a", 0.9479, 0.4959, 0.9896], ["S", "1a", 0.7802, 0.6346, 0.4853]], "relaxed_in": "r²SCAN+rVV10", "before_relaxation": {"source": "a calculated one from the Open Quantum Materials Database", "space_group": "P1", "cell": {"a": 6.531, "b": 6.709, "c": 7.223, "alpha": 111.61, "beta": 110.17, "gamma": 93.51}, "sites": [["K", "1a", 0, 0, 0], ["K", "1a", 0.2918, 0.7194, 0.5122], ["Sb", "1a", 0.5656, 0.4513, 0.0203], ["Sb", "1a", 0.7428, 0.2867, 0.5137], ["Se", "1a", 0.3591, 0.2399, 0.5502], ["Se", "1a", 0.5209, 0.0735, 0.0422], ["Se", "1a", 0.9497, 0.4957, 0.9884], ["S", "1a", 0.7731, 0.6371, 0.4808]]}}, "notes_on_the_results": {"notes": ["Through its 3 Se and 1 S, each Sb shares edges with 2 Sb. That count leaves out K.", "No moments survive from a start with parallel spins.", "The band gap is indirect, from the zone-boundary point k = (0.5, −0.5, 0) to a point near k = (−0.52, 0.46, 0.3). At their nearest, the two edges' k-points lie 0.28 Å⁻¹ apart. The least direct gap lies at a point near k = (0.49, −0.51, 0.13). Here k is in the reciprocal axes of the conventional cell."], "on_the_method": {"known_error": "On compounds with a large volume per atom in our tests, it missed measured formation enthalpies by 0.06 eV per atom and volumes by 1.7% on average. Its competing phases and elements may have used any of our builds. Put on one zero, their energies agreed within 0.13 meV per atom in nine of ten, but about one magnetic run in fifty ended in another state."}}, "run_times": {"relaxation_and_ground_state": ["The learned potential PET-MAD, first guess at the structure, which DFT may not use (8 atoms): 13 s on 4 vCPUs (AMD EPYC).", "r²SCAN+rVV10 single point, 2 runs (8 atoms): 12 s (3×3×3 k-mesh) and 48 s (48 k-points, spin-polarised) on 4 vCPUs (Intel Xeon).", "r²SCAN+rVV10 single point (8 atoms, 180 k-points): 19 s on 16 vCPUs (Intel Xeon).", "r²SCAN+rVV10 relaxation (8 atoms, 48 k-points, 8 steps): 9 s on 16 vCPUs (AMD EPYC).", "r²SCAN+rVV10 single point with band energies, 3 runs (8 atoms, 48 k-points): from 11 s (bands at 45 k-points) to 23 s (bands at 156 k-points) on 16 vCPUs (Intel Xeon), summing to 51 s.", "r²SCAN+rVV10 single point with band energies (8 atoms, 48 k-points, bands at 15 k-points): 22 s on 4 vCPUs (Intel Xeon).", "r²SCAN+rVV10+SOC single point with band energies (8 atoms, 3×3×3 k-mesh, bands at 15 k-points): 16 s on 16 vCPUs (Intel Xeon).", "Together these used 32 vCPU-minutes."]}}